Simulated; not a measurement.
{"material": "amorphous SiO₂/largely crystalline HfO₂ with an oxide layer of 75% W and 25% Ce", "family": "dipole layers between amorphous silica and largely crystalline hafnia", "design": {"dopant": "W", "codopant": "Ce", "share": 25}, "added_cations_1e14_per_cm2": {"Ce": 1.81, "W": 5.44}, "method": "Learned potentials made this structure. NEP89 quenched the two films, and PET-MAD relaxed them, and then, with every mass set to 25 u, melted the middle of the stack at 5000 K, held it at 3200 K for 4.5 ps, cooled it to 1400 K in 9 ps and then to 100 K, and relaxed it. r²SCAN at 500 eV (PAW, Γ point, dipole correction) then relaxed it for up to 12 steps, towards 0.12 eV/Å. Atoms tagged 0 stayed where the potentials put them, and those tagged 2 moved as one body. The undoped stacks' and crystalline oxides' values were calculated beforehand in the DFT code, with the same PAW files. A threshold shift is the vacuum step of a blank, which is the same stack with a layer of HfO₂, less this stack's.", "check_against_measurements": "This method missed its check: for six elements, differences between mean shifts were 0.32 V off, where 0.25 was allowed and predicting no change gives 0.44. That supports a large change's direction, and not its size. The other quantities are unchecked. No measured shift was compared for Ce. No measured shift was compared for W.", "limits": "There is no silicon channel, gate metal or fixed charge, and the layer was put at the interface by hand. The potentials have no explicit long-range electrostatics. PET-MAD's energies favour large dipoles more than r²SCAN's do, so it probably exaggerates differences between layers. The slab's free faces can set its gap. The melt's height is fixed by an assumed volume for each oxide, which the added thickness mostly repeats.", "note": "This is one small glass. Its step scatters from glass to glass by 0.6 to 1.2 V, depending on the layer, so only the mean of many is a prediction. A state's shares are as the DFT code divides it among the atoms, and another division would give other shares.", "zero_of_the_shifts": "The blank only adds HfO₂ to HfO₂, which should shift nothing, yet its vacuum step lies 0.26 ± 0.05 V from that of the stack with no layer, for an unknown cause. So the zero of these shifts is unsure by about that much, and those from the blank were mostly more negative than the measured ones.", "threshold_shift_of_all_cells_V": {"mean": -0.38, "standard_error": 0.066, "cells": 123, "mean_from_the_stack_with_no_layer": -0.108}, "r2SCAN": {"vacuum_step_hafnia_less_silica_eV": -2.285, "slab_gap_eV": 1.116, "highest_filled_state_shares": {"O": 0.93, "Si": 0.03, "Hf": 0.0, "Ce": 0.03, "W": 0.0}, "lowest_empty_state_shares": {"O": 0.03, "Si": 0.0, "Hf": 0.0, "Ce": 0.97, "W": 0.0}, "threshold_shift_V": 0.596, "largest_force_left_eV_per_angstrom": 0.119, "dopants": {"Ce": {"effective_coordination_number": 4.78, "oxygen_bond_angstrom": 2.209, "share_of_its_oxygens_on_Si": 0.45, "share_of_its_oxygens_on_Hf": 0.36}, "W": {"effective_coordination_number": 4.17, "oxygen_bond_angstrom": 1.805, "share_of_its_oxygens_on_Si": 0.15, "share_of_its_oxygens_on_Hf": 0.58}}, "Si_O_Si_bridges": 44, "oxygens_on_one_Si": 9, "O_O_bonds": 0}, "structure_from_the_learned_potentials": {"cell_angstrom": [10.5, 10.5, 30.0], "elements": "O O O O O O O O O Si O O Si Si O Si Si Si O O O O O O O Si O O O O O Si O O O O O O O O O O Si Si Si O Si O O O Si O O O Si Si O O Si Si Si O Si O Si Si O O Si O Si Si O Hf O O O O O O O Hf Hf O O O Hf Hf O Hf O O O Hf Hf O Hf O O O Hf O O O O O O Hf O O O O Hf O O Hf O Hf Hf O O O O Hf O Hf O O O O O Hf O Hf Hf O Hf Hf O Hf O Hf O O O O Ce O O W O W O O O O W O Ce O O O O O W O W O O O W O O O", "tags": "100100010010101110101101110110001101111000110010000000101110111110110000222121121221112121122211111112121211212221111122122112111222221221222122111111111111111111111111111111", "positions_angstrom": [[10.301, 5.807, 11.705], [7.977, 2.748, 6.669], [0.426, 9.484, 7.252], [2.978, 8.864, 12.643], [2.584, 2.646, 5.542], [4.185, 0.449, 6.003], [9.515, 9.741, 5.065], [1.463, 5.675, 9.589], [2.039, 4.202, 7.568], [7.746, 1.691, 7.865], [0.349, 9.929, 12.237], [6.371, 1.012, 7.408], [3.166, 1.784, 9.005], [0.568, 9.525, 5.625], [2.621, 2.635, 17.067], [5.107, 4.473, 9.212], [1.119, 6.496, 10.952], [9.56, 9.828, 8.039], [6.294, 10.131, 10.248], [1.297, 8.131, 5.128], [8.48, 6.19, 9.898], [3.987, 0.501, 9.505], [8.597, 4.931, 5.428], [8.849, 8.017, 11.758], [7.525, 1.897, 9.469], [1.887, 2.162, 11.799], [0.085, 3.268, 6.04], [7.449, 5.781, 12.197], [5.304, 4.838, 10.795], [8.351, 9.051, 7.284], [9.152, 0.88, 7.869], [5.559, 10.349, 6.661], [1.407, 9.569, 14.657], [0.732, 8.031, 10.783], [2.138, 6.81, 7.304], [2.114, 2.112, 10.193], [9.7, 9.3, 9.498], [6.891, 8.124, 14.984], [6.304, 1.362, 16.091], [9.245, 4.48, 8.012], [2.243, 1.184, 7.694], [7.773, 6.522, 7.379], [8.778, 6.431, 11.471], [3.69, 7.784, 11.658], [9.147, 3.828, 6.504], [1.614, 5.299, 5.245], [7.792, 1.895, 16.074], [8.038, 7.598, 5.042], [1.598, 0.23, 5.292], [6.657, 4.666, 8.639], [1.607, 3.85, 6.05], [4.051, 5.562, 8.562], [10.165, 6.702, 6.408], [6.602, 9.758, 5.521], [7.346, 0.796, 10.691], [1.216, 6.734, 5.969], [8.882, 0.821, 16.683], [5.092, 7.132, 12.197], [4.921, 9.697, 9.469], [2.69, 1.112, 6.125], [5.825, 5.682, 12.088], [2.63, 6.534, 11.622], [9.921, 9.087, 11.097], [4.142, 8.495, 10.25], [1.784, 9.885, 13.056], [8.066, 5.465, 8.559], [4.317, 3.021, 8.937], [8.739, 0.048, 11.227], [8.619, 6.443, 6.006], [5.19, 9.317, 7.893], [2.451, 5.576, 8.316], [8.099, 9.102, 5.672], [5.54, 3.98, 23.14], [4.07, 7.48, 24.528], [2.775, 2.233, 24.903], [4.248, 5.75, 21.099], [5.217, 9.23, 24.953], [6.978, 5.67, 21.292], [7.895, 3.224, 17.053], [8.07, 3.981, 22.95], [0.363, 2.532, 12.114], [6.657, 5.73, 23.431], [1.406, 2.233, 23.428], [9.473, 9.243, 21.058], [4.045, 4.641, 18.909], [1.643, 3.835, 19.272], [1.407, 9.232, 23.425], [4.321, 1.269, 16.275], [10.468, 2.23, 24.954], [3.092, 0.437, 20.848], [7.102, 7.484, 19.496], [2.776, 9.235, 24.9], [2.774, 5.736, 24.902], [4.07, 0.48, 24.53], [8.262, 3.884, 20.861], [1.759, 2.277, 21.337], [0.4, 2.161, 19.794], [1.713, 5.654, 17.44], [4.567, 7.467, 19.244], [6.616, 3.808, 19.539], [5.726, 9.125, 19.58], [2.82, 7.482, 22.943], [1.669, 9.236, 21.259], [5.215, 5.729, 24.953], [9.41, 5.712, 17.547], [8.025, 5.733, 24.907], [6.902, 2.134, 21.314], [2.994, 4.152, 20.824], [0.29, 3.982, 23.141], [6.922, 9.375, 21.246], [0.291, 7.482, 23.14], [10.469, 9.232, 24.953], [9.321, 7.481, 24.533], [1.745, 0.57, 19.4], [5.076, 2.395, 17.954], [5.77, 5.847, 19.618], [9.479, 2.204, 21.26], [0.2, 5.495, 19.213], [4.069, 3.979, 24.531], [8.07, 0.482, 22.949], [9.455, 5.57, 20.903], [8.027, 2.234, 24.908], [8.072, 7.48, 22.949], [0.428, 9.336, 19.527], [1.664, 5.812, 20.994], [6.658, 2.232, 23.433], [4.201, 9.161, 21.072], [7.035, 0.748, 19.249], [5.179, 4.835, 13.366], [2.82, 0.482, 22.944], [5.542, 0.482, 23.141], [9.323, 0.48, 24.532], [0.292, 0.482, 23.137], [1.406, 5.733, 23.427], [3.059, 7.521, 20.721], [5.217, 2.231, 24.958], [6.658, 9.231, 23.43], [8.349, 0.461, 20.869], [5.544, 7.481, 23.14], [9.32, 3.981, 24.535], [8.026, 9.234, 24.906], [8.532, 7.42, 20.864], [2.818, 3.982, 22.946], [10.468, 5.732, 24.955], [4.862, 10.186, 14.937], [2.956, 3.339, 12.318], [9.14, 1.537, 12.929], [6.011, 9.234, 17.513], [10.066, 7.461, 19.421], [3.601, 4.022, 13.882], [4.188, 7.57, 15.91], [7.907, 5.046, 16.823], [4.279, 2.453, 20.725], [2.274, 5.003, 14.322], [7.161, 1.713, 12.006], [0.452, 1.51, 15.097], [2.993, 4.344, 17.428], [6.437, 5.724, 17.6], [2.321, 8.396, 16.759], [0.36, 9.47, 17.196], [9.617, 3.717, 19.254], [2.367, 0.866, 12.673], [9.738, 0.545, 19.331], [7.878, 5.395, 15.166], [5.75, 2.054, 19.563], [3.791, 2.43, 14.718], [5.55, 8.777, 15.816], [3.298, 10.16, 16.99], [8.26, 2.394, 14.625], [2.065, 8.108, 18.968], [10.28, 0.026, 15.678], [9.197, 10.074, 14.374], [4.649, 0.42, 19.505], [4.057, 4.666, 16.074]]}, "structure_after_r2SCAN": {"cell_angstrom": [10.5, 10.5, 30.0], "elements": "O O O O O O O O O Si O O Si Si O Si Si Si O O O O O O O Si O O O O O Si O O O O O O O O O O Si Si Si O Si O O O Si O O O Si Si O O Si Si Si O Si O Si Si O O Si O Si Si O Hf O O O O O O O Hf Hf O O O Hf Hf O Hf O O O Hf Hf O Hf O O O Hf O O O O O O Hf O O O O Hf O O Hf O Hf Hf O O O O Hf O Hf O O O O O Hf O Hf Hf O Hf Hf O Hf O Hf O O O O Ce O O W O W O O O O W O Ce O O O O O W O W O O O W O O O", "tags": "100100010010101110101101110110001101111000110010000000101110111110110000222121121221112121122211111112121211212221111122122112111222221221222122111111111111111111111111111111", "positions_angstrom": [[10.317, 5.863, 11.706], [7.977, 2.748, 6.669], [0.426, 9.484, 7.252], [2.995, 8.953, 12.659], [2.584, 2.646, 5.542], [4.185, 0.449, 6.003], [9.515, 9.741, 5.065], [1.495, 5.708, 9.613], [2.039, 4.202, 7.568], [7.746, 1.691, 7.865], [0.367, 9.983, 12.259], [6.371, 1.012, 7.408], [3.191, 1.818, 8.968], [0.568, 9.525, 5.625], [3.039, 3.312, 17.223], [5.114, 4.489, 9.196], [1.136, 6.548, 10.957], [9.56, 9.828, 8.039], [6.281, 10.103, 10.242], [1.297, 8.131, 5.128], [8.502, 6.208, 9.887], [4.001, 0.542, 9.497], [8.597, 4.931, 5.428], [8.869, 8.066, 11.754], [7.515, 1.888, 9.472], [1.875, 2.266, 11.718], [0.085, 3.268, 6.04], [7.454, 5.855, 12.174], [5.306, 4.904, 10.771], [8.351, 9.051, 7.284], [9.152, 0.88, 7.869], [5.559, 10.349, 6.661], [1.56, 9.902, 14.67], [0.761, 8.086, 10.795], [2.138, 6.81, 7.304], [2.148, 2.223, 10.133], [9.713, 9.33, 9.508], [7.147, 8.795, 14.921], [6.646, 2.037, 16.125], [9.245, 4.48, 8.012], [2.243, 1.184, 7.694], [7.773, 6.522, 7.379], [8.797, 6.484, 11.454], [3.679, 7.86, 11.654], [9.147, 3.828, 6.504], [1.614, 5.299, 5.245], [8.12, 2.602, 15.985], [8.038, 7.598, 5.042], [1.598, 0.23, 5.292], [6.657, 4.666, 8.639], [1.607, 3.85, 6.05], [4.051, 5.562, 8.562], [10.165, 6.702, 6.408], [6.602, 9.758, 5.521], [7.318, 0.776, 10.677], [1.216, 6.734, 5.969], [9.253, 1.596, 16.656], [5.112, 7.236, 12.139], [4.899, 9.716, 9.454], [2.69, 1.112, 6.125], [5.837, 5.784, 12.029], [2.633, 6.594, 11.672], [9.942, 9.141, 11.108], [4.066, 8.547, 10.225], [1.824, 10.025, 13.028], [8.066, 5.465, 8.559], [4.357, 3.033, 8.905], [8.729, 0.079, 11.226], [8.619, 6.443, 6.006], [5.19, 9.317, 7.893], [2.451, 5.576, 8.316], [8.099, 9.102, 5.672], [5.995, 4.837, 23.069], [4.525, 8.337, 24.457], [3.229, 3.09, 24.832], [4.702, 6.582, 21.033], [5.672, 10.087, 24.882], [7.423, 6.53, 21.205], [8.28, 4.013, 16.841], [8.524, 4.838, 22.879], [0.34, 2.595, 11.987], [7.111, 6.587, 23.36], [1.86, 3.09, 23.357], [9.904, 10.08, 21.003], [4.447, 5.498, 18.834], [2.037, 4.71, 19.25], [1.862, 10.089, 23.354], [4.676, 1.877, 16.451], [10.923, 3.087, 24.883], [3.518, 1.293, 20.758], [7.514, 8.337, 19.408], [3.23, 10.092, 24.829], [3.228, 6.593, 24.83], [4.525, 1.337, 24.459], [8.705, 4.74, 20.785], [2.197, 3.114, 21.26], [0.824, 3.004, 19.724], [2.126, 6.424, 17.354], [4.989, 8.312, 19.198], [7.06, 4.653, 19.465], [6.135, 9.98, 19.513], [3.275, 8.339, 22.872], [2.114, 10.078, 21.195], [5.67, 6.586, 24.882], [9.823, 6.518, 17.449], [8.479, 6.59, 24.836], [7.342, 2.988, 21.238], [3.42, 5.017, 20.763], [0.745, 4.839, 23.07], [7.36, 10.215, 21.175], [0.746, 8.339, 23.069], [10.923, 10.089, 24.882], [9.776, 8.338, 24.462], [2.157, 1.391, 19.338], [5.541, 3.309, 17.89], [6.198, 6.702, 19.518], [9.918, 3.054, 21.189], [0.595, 6.336, 19.105], [4.524, 4.836, 24.46], [8.525, 1.338, 22.878], [9.895, 6.411, 20.822], [8.481, 3.09, 24.837], [8.526, 8.337, 22.878], [0.847, 10.153, 19.485], [2.116, 6.662, 20.997], [7.112, 3.089, 23.362], [4.633, 10.036, 20.986], [7.429, 1.574, 19.191], [5.19, 4.974, 13.319], [3.274, 1.339, 22.873], [5.997, 1.339, 23.07], [9.777, 1.337, 24.461], [0.746, 1.338, 23.066], [1.86, 6.59, 23.356], [3.498, 8.354, 20.671], [5.671, 3.088, 24.887], [7.113, 10.088, 23.359], [8.78, 1.302, 20.796], [5.999, 8.338, 23.069], [9.775, 4.838, 24.464], [8.48, 10.091, 24.835], [8.94, 8.262, 20.781], [3.272, 4.839, 22.875], [10.922, 6.589, 24.884], [5.194, 10.862, 14.936], [2.87, 3.481, 12.304], [9.094, 1.676, 12.828], [6.394, 10.009, 17.449], [10.44, 8.296, 19.336], [3.591, 4.204, 13.801], [4.502, 8.203, 15.939], [8.325, 5.845, 16.704], [4.712, 3.286, 20.657], [2.337, 5.183, 14.425], [7.096, 1.701, 11.988], [0.888, 1.987, 15.032], [3.398, 5.067, 17.38], [6.865, 6.54, 17.497], [2.618, 8.952, 16.701], [0.74, 10.192, 17.238], [10.016, 4.55, 19.162], [2.397, 0.979, 12.563], [10.158, 1.378, 19.273], [8.335, 6.246, 15.061], [6.176, 2.919, 19.498], [3.92, 2.778, 14.817], [5.847, 9.449, 15.807], [3.653, 10.729, 16.993], [8.524, 2.897, 14.467], [2.435, 8.818, 18.947], [10.572, 0.641, 15.716], [9.426, 10.568, 14.503], [5.026, 1.279, 19.33], [4.394, 5.292, 15.992]]}, "run_times": ["melt and quench of 2 cells with the learned potential PET-MAD, 64 runs (174 atoms): 2,205 to 5,605 s each on 4 vCPUs (AMD EPYC, Intel Xeon).", "r²SCAN relaxation, 128 runs (174 atoms): 479 to 16,549 s each on 16 vCPUs (AMD EPYC, Intel Xeon).", "HSE06 single point, 4 runs (174 atoms): 662 to 1,140 s each on 16 vCPUs (AMD EPYC, Intel Xeon)."]}